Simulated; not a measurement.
{"formula": "Ni12Ga3Al", "space_group": "P4/mmm", "property": "electric field gradients and quadrupole couplings", "method": {"name": "r²SCAN", "program": "our DFT code", "known_error": "In our tests on 74 crystals, none a known magnet or with a U, 83 quadrupole couplings lay typically 10% from the measured ones, but small ones can be far off, and in four salts with nearly degenerate d orbitals Fe's Mössbauer splittings were mostly 1.6 to 3 times too large."}, "notes": ["The gradients are for atoms at rest. Vzz is the tensor's principal value of largest size. A coupling is the size of eQVzz/h, for the isotope's tabulated quadrupole moment Q (Stone, IAEA, INDC(NDS)-0833, 2021). A site's number counts its element's sites in the structure's order.", "The gradients are those of the magnetic state, whose order, uneven filling of the orbitals or slight distortion can give a site a gradient or an asymmetry that the structure's symmetry forbids. Where it makes a site's atoms differ, the largest is given. An NQR line leaves out the hyperfine field of that order, which would split it.", "The remaining notes are on the crystal's structure and ground state.", "r²SCAN can give a metal moments that are too large, or that the real one lacks, and can choose the wrong order."], "caution": "Some of these results are doubtful; see the notes after them.", "structure": {"cell": {"a": 3.535, "c": 14.145}, "sites": [["Ni", "1a", 0, 0, 0], ["Ni", "1b", 0, 0, 0.5], ["Ni", "2g", 0, 0, 0.2504], ["Ni", "4i", 0, 0.5, 0.1252], ["Ni", "4i", 0, 0.5, 0.3757], ["Ga", "1c", 0.5, 0.5, 0], ["Ga", "2h", 0.5, 0.5, 0.2502], ["Al", "1d", 0.5, 0.5, 0.5]], "relaxed_in": "r²SCAN", "starting_structure": "a calculated one from the Alexandria database"}, "values": {"sites": {"Ni1": {"Vzz_1e21_V_per_m2": -1.82, "asymmetry": 0.0, "isotope": "61Ni", "quadrupole_coupling_size_MHz": 7.14, "highest_NQR_line_MHz": 3.57}, "Ni2": {"Vzz_1e21_V_per_m2": -1.74, "asymmetry": 0.0, "isotope": "61Ni", "quadrupole_coupling_size_MHz": 6.81, "highest_NQR_line_MHz": 3.41}, "Ni3": {"Vzz_1e21_V_per_m2": -1.75, "asymmetry": 0.0, "isotope": "61Ni", "quadrupole_coupling_size_MHz": 6.86, "highest_NQR_line_MHz": 3.43}, "Ni4": {"Vzz_1e21_V_per_m2": -1.89, "asymmetry": 0.03, "isotope": "61Ni", "quadrupole_coupling_size_MHz": 7.42, "highest_NQR_line_MHz": 3.71}, "Ni5": {"Vzz_1e21_V_per_m2": -1.67, "asymmetry": 0.06, "isotope": "61Ni", "quadrupole_coupling_size_MHz": 6.56, "highest_NQR_line_MHz": 3.28}, "Ga1": {"Vzz_1e21_V_per_m2": -0.02}, "Ga2": {"Vzz_1e21_V_per_m2": 0.15, "asymmetry": 0.0, "isotope": "69Ga", "quadrupole_coupling_size_MHz": 0.602, "highest_NQR_line_MHz": 0.301}, "Al": {"Vzz_1e21_V_per_m2": -0.08, "asymmetry": 0.0, "Vzz_axis": "along c", "isotope": "27Al", "quadrupole_coupling_size_MHz": 0.268, "highest_NQR_line_MHz": 0.08}}}, "ground_state": {"method": "r²SCAN", "program": "our DFT code", "energy_above_hull_meV_per_atom": 0, "magnetic_order": "ferromagnetic"}, "notes_on_the_results": {"notes": ["At Al, a coarser mesh of k-points changes the gradient by 13%.", "By Löwdin's projections, Al's p orbital along the axis of Vzz holds 0.84 electrons, and the two across it 0.84 each on average. These counts move charge from anions to cations, so they compare only between sites with like neighbours, and to about 0.03 electron. In our tests an imbalance of under 0.2 electron followed the gradient poorly.", "The gradient at Ni1, Ni2, Ni3, Ni4 and Ni5 is less sure than the known error says. In our repeats of gradients over 0.3 × 10²¹ V/m² that passed our other checks, our DFT code's and VASP's sizes differed by over a quarter at 17 of 48 sites of Ni and 12 of 44 of Ir, against 4% of all others.", "At Ni1, Ni2, Ni3, Ni4, Ni5, Ga1 and Ga2, a coarser mesh of k-points may change the gradient by up to a quarter, or by 0.04 × 10²¹ V/m² where it is small.", "At Ga1 the asymmetry comes out as 0.00, and 69Ga's coupling and highest NQR line as 0.096 and 0.048 MHz. Only Vzz is given as a value, and it shows only that the gradient is near zero, since in a metal so small a one may be mostly the k-mesh's noise."]}, "run_times": {"this_property": ["Our DFT code, r²SCAN single point with electric field gradients, 2 runs (16 atoms, spin-polarised): 46 s (484 k-points) and 66 s (1,014 k-points) on 16 vCPUs (AMD EPYC).", "Our DFT code, r²SCAN single point (16 atoms, 1,176 k-points, spin-polarised): 91 s on 16 vCPUs (AMD EPYC).", "Together these used 54 vCPU-minutes."]}}